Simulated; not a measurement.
{"formula": "MgV2O6", "space_group": "C2/c", "property": "electronic permittivity and Born charges", "method": {"name": "HSE06 perturbation theory, with the ions held, on the structure from r²SCAN", "program": "dft", "known_error": "In our tests of HSE06 on 19 crystals without moments, the electronic permittivity was typically 2% from the measured one, and at worst 35% too low."}, "notes": ["The indices and the reflectance, at normal incidence, hold well below the gap and above the vibrations, and the polarisability is by Clausius and Mossotti's relation. A single permittivity is a mean over directions, and the single index and the reflectance follow from the mean electronic permittivity. The principal indices are listed lowest first, and the birefringence is their spread.", "Tensors have x along a and y in the plane of a and b, and a Born tensor is that of the atom at its site's listed position, with a row for each direction of the field. An element's sites are numbered in the structure's order.", "The structure's stability wasn't tested in HSE06.", "The remaining notes are on the crystal's structure and ground state.", "In our tests on thirteen oxides of pentavalent V, the gap in r²SCAN was from 13% narrower than the measured one to 30% wider, and more often wider."], "structure": {"cell": {"a": 10.004, "b": 8.972, "c": 5.789, "beta": 110.86}, "sites": [["Mg", "4e", 0, 0.0859, 0.25], ["V", "8f", 0.2037, 0.4102, 0.2461], ["O", "8f", 0.117, 0.0781, 0.6381], ["O", "8f", 0.1387, 0.4915, 0.9492], ["O", "8f", 0.1484, 0.2371, 0.2272]], "relaxed_in": "r²SCAN", "starting_structure": "a guess, made by putting other elements into another crystal's structure, and relaxing or resizing it with learned potentials"}, "values": {"electronic_permittivity": 3.47, "refractive_index": 1.86, "principal_refractive_indices": [1.762, 1.839, 1.98], "birefringence": 0.219, "reflectance_below_the_gap": 0.091, "electronic_polarisability_Å3_per_formula_unit": 13.1, "electronic_permittivity_tensor": [[3.2, 0, -0.27], [0, 3.38, 0], [-0.27, 0, 3.82]], "born_charges_e": [{"site": "Mg", "mean": 2.67, "tensor": [[3.03, 0, 0.47], [0, 2.76, 0], [0.32, 0, 2.23]]}, {"site": "V", "mean": 4.39, "tensor": [[3.6, 0.46, -0.9], [-0.08, 4.02, -0.3], [-0.8, 0.24, 5.55]]}, {"site": "O1", "mean": -1.68, "tensor": [[-2.61, -0.38, -0.7], [-0.19, -1.04, 0.26], [-0.61, -0.07, -1.4]]}, {"site": "O2", "mean": -2.41, "tensor": [[-1.36, -0.83, 1.34], [-0.61, -1.47, 1.51], [1.27, 2.21, -4.4]]}, {"site": "O3", "mean": -1.63, "tensor": [[-1.15, -0.93, 0.02], [-0.78, -2.88, 0.02], [-0.03, -0.22, -0.87]]}]}, "ground_state": {"method": "r²SCAN", "program": "dft", "energy_above_hull_meV_per_atom": 0, "magnetic_order": "none"}, "run_times": {"this_property": ["HSE06 single point (18 atoms, 12 k-points): 12 s on 16 vCPUs (AMD EPYC).", "HSE06 DFPT permittivity and Born charges with their ground state (18 atoms, 12 k-points): 4.3 min on 16 vCPUs (AMD EPYC).", "Together these used 72 vCPU-minutes."]}}